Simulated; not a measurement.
{"formula": "Sr2PtZrO6", "space_group": "Fm-3m", "property": "dielectric response", "method": {"name": "r²SCAN perturbation theory, at 0 K", "program": "dft", "known_error": "In our tests against measurements, in r²SCAN, electronic permittivities over 5, in transition metals' compounds, were typically 16% too high (12 crystals)."}, "notes": ["The indices and the reflectance, at normal incidence, hold well below the gap and above the vibrations, and the polarisability is by Clausius and Mossotti's relation.", "Tensors have x along a and y in the plane of a and b, and a Born tensor is that of the atom at its site's listed position, with a row for each direction of the field.", "The listed frequencies are harmonic, at Γ and transverse, with each degenerate set given once, and a negative one is imaginary. Stability away from Γ wasn't calculated.", "The values leave out spin–orbit coupling.", "The remaining notes are on the crystal's structure and ground state.", "In our tests on compounds of Rh, Ir, Pd, Pt or Au with oxygen or a halogen, the gap in r²SCAN was typically 30 to 50% narrower than HSE06's, which may itself be too wide.", "With spin–orbit coupling a gap in r²SCAN is usually too narrow, so it needn't be nearer the real one than the gap without."], "caution": "Some of these results are doubtful; see the notes after them.", "structure": {"cell": {"a": 8.078}, "sites": [["Sr", "8c", 0.25, 0.25, 0.25], ["Pt", "4a", 0, 0, 0], ["Zr", "4b", 0.5, 0.5, 0.5], ["O", "24e", 0.246, 0, 0]], "relaxed_in": "r²SCAN", "starting_structure": "a calculated one from the Alexandria database"}, "values": {"static_permittivity": null, "electronic_permittivity": 5.1, "ionic_permittivity": null, "refractive_index": 2.26, "principal_refractive_indices": [2.258, 2.258, 2.258], "birefringence": 0.0, "reflectance_below_the_gap": 0.149, "electronic_polarisability_Å3_per_formula_unit": 18.2, "static_permittivity_tensor": null, "electronic_permittivity_tensor": [[5.1, 0, 0], [0, 5.1, 0], [0, 0, 5.1]], "born_charges_e": [{"site": "Sr", "mean": 2.58}, {"site": "Pt", "mean": 3.25}, {"site": "Zr", "mean": 6.79}, {"site": "O", "mean": -2.53, "tensor": [[-4.67, 0, 0], [0, -1.47, 0], [0, 0, -1.47]]}], "infrared_active_frequencies_cm-1": [92, 276, 328, 635], "permittivity_that_each_adds": null, "other_optical_frequencies_cm-1": [-139, 101, 268, 348, 761, 847], "highest_polar_longitudinal_frequency_cm-1": 799}, "ground_state": {"method": "r²SCAN", "program": "dft", "energy_above_hull_meV_per_atom": 0, "magnetic_order": "none"}, "notes_on_the_results": {"notes": ["The static permittivity is too unsure to count as a result. A vibration at Γ is imaginary, at 139i cm⁻¹, so in r²SCAN the crystal would distort, unless zero-point motion or heat holds it. The ions' response holds only at a minimum. Moving the atoms along the vibration at 139i cm⁻¹ would lower the space group to I4/m, R-3 or C2/m, or further, depending on how its components are combined. As calculated, the static permittivity would be 27.5.", "The lowest optical vibration's kinetic energy is 100% O, and the highest one's 100% O.", "The structure's symmetry forbids piezoelectricity."]}, "run_times": {"this_property": ["r²SCAN DFPT Γ-point phonons, permittivity and Born charges with their ground state (10 atoms, 5×5×5 k-mesh, further k-points of its own for the field's response): 24 s on 16 vCPUs (AMD EPYC)."]}}